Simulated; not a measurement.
{"formula": "BaPt2InSn", "space_group": "P4/nmm", "property": "Mössbauer parameters", "of": {"nucleus": "119Sn"}, "method": {"name": "r²SCAN", "program": "dft", "known_error": "In our tests its isomer shifts missed 27 measured ones by 0.12 mm/s on average, and its splittings were typically a quarter off, and too large for tin(II)."}, "notes": ["The parameters are for atoms at rest. Velocities are for the γ ray of 23.87 keV. The splitting has the sign of eQVzz, for the excited level's tabulated quadrupole moment Q of −132 mb (Stone, IAEA, INDC(NDS)-0833, 2021).", "The isomer shift is against CaSnO₃ or SnO₂, from the density at the nucleus by a straight line that is fitted to the measured shifts of 27 sites. How well it ranks similar crystals hasn't been tested.", "Spin–orbit coupling is left out, which can move the gradients at and beside Pt, In and Sn. In our tests it moved some heavy elements' by next to nothing, and Bi's in Bi₂Se₃ by over half."], "caution": "The crystal's structure or ground state is in some doubt; see the notes after the results.", "structure": {"origin_choice": 2, "cell": {"a": 4.813, "c": 10.542}, "sites": [["Ba", "2c", 0.25, 0.25, 0.239], ["Pt", "2a", 0.75, 0.25, 0], ["Pt", "2c", 0.25, 0.25, 0.6206], ["In", "2c", 0.25, 0.25, 0.8794], ["Sn", "2b", 0.75, 0.25, 0.5]], "relaxed_in": "r²SCAN", "starting_structure": "a calculated one from the Open Quantum Materials Database"}, "values": {"sites": {"Sn": {"isomer_shift_mm_per_s": 1.85, "quadrupole_splitting_mm_per_s": 0.63, "Vzz_1e21_V_per_m2": -7.64, "asymmetry": 0, "Vzz_axis": "along c"}}}, "ground_state": {"method": "r²SCAN", "program": "dft", "energy_above_hull_meV_per_atom": 29, "magnetic_order": "none"}, "notes_on_the_results": {"notes": ["By Löwdin's projections, Sn's valence shell holds 1.42 s and 2.62 p electrons, of which the p orbital along the axis of Vzz holds 0.95 electrons, and the two across it 0.84 each on average. These counts move charge from anions to cations, so they compare only between sites with like neighbours, and to about 0.03 electron. In our tests an imbalance of under 0.2 electron followed the gradient poorly. In a few test crystals an s electron was worth about +3.6 mm/s of shift, and a p electron −0.4.", "The remaining notes are on the crystal's structure and ground state.", "The crystal lies 29 meV per atom above another structure of this formula, one from OQMD in space group P2_1/m."]}, "run_times": {"this_property": ["r²SCAN single point with electric field gradients, 2 runs (10 atoms): 13 s (1,620 k-points) and 20 s (768 k-points) on 16 vCPUs.", "r²SCAN single point (10 atoms, 384 k-points): 24 s on 4 vCPUs (Intel Xeon).", "Together these used 10 vCPU-minutes."]}}